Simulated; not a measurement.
{"material": "amorphous Hf₄₈Al₃₆Si₁₆ oxynitride with 11% N", "family": "amorphous high-κ oxides", "design": {"base": "Hf", "second": "Al", "second_percent": 36, "third": "Si", "third_percent": 16, "fourth": null, "fourth_percent": 0, "nitrogen": 11}, "nominal_atomic_percent": {"Al": 13.21, "Hf": 17.61, "N": 6.96, "O": 56.34, "Si": 5.87}, "method": "One cell of this glass, which learned potentials quenched from the melt and DFT then relaxed. One cell's values scatter about the glass's. Springs kept the hot anions from pairing. So fast a quench leaves more disorder than a real glass has, and the composition may really crystallise or unmix. VASP then calculated the cells in r²SCAN+rVV10 at one k-point, without spin. A cell counts as relaxed if no force is over 0.15 eV/Å. A learned potential proposes how the ions follow a strain or a field, and directions in which it slides are pinned. That can leave one cell's modulus a fifth too high. The moduli are Voigt's averages, an upper bound. Neighbours are counted within 1.32 times the cation's usual distance to its three nearest anions, and their means are over the cations. The mean bond length averages each kind of bond's median. The formation energy is from the elements' crystals and molecules, whose runs had their own cutoff and k-meshes, with no correction. The electrons' responses are plain r²SCAN's. The spectrum is of independent electrons on a finer mesh, with the empty bands raised by HSE06's shift. Tauc's line is fitted where α is 30,000 to 200,000 per cm, and no gap is given where it ends well below the cells' lowest transitions. The index is at 633 nm, from ε∞ in a finite field, with that spectrum's dispersion.", "check_against_measurements": {"summary": "Against measurements on dense films and bulk glasses of oxides and oxynitrides, this method's mean error, and its root-mean-square error in a change, were: density 1% low and 5% (45 cases); Young's modulus 18% low and 21% (29 cases); index 1% high and 3% (34 cases); dielectric constant κ 3% low and 37% (76 cases); Tauc gap 13% low and 23% (31 cases, and 1 with no value). Over amorphous materials of all sorts, they were 1% high and 2% for 50 bond lengths, and 1% high and 13% for 53 coordination numbers. No formation energy or thermal conductivity was compared.", "properties": {"density": {"bar": "met", "least_change_taken_as_resolved": "12%"}, "Young's modulus": {"bar": "missed, with an error in a change of 21% (23% among films), against a bar of 11% and 64% for predicting no change", "least_change_taken_as_resolved": "26%"}, "refractive index": {"bar": "missed, with an error in a change of 4.1% among films, against a bar of 3.5% and 19% for predicting no change", "least_change_taken_as_resolved": "7%"}, "dielectric constant κ": {"bar": "missed, with an error in a change of 37% (45% among films), against a bar of 15% and 90% for predicting no change", "least_change_taken_as_resolved": "57%"}, "Tauc gap": {"bar": "missed, with an error in a change of 23%, against a bar of 9% and 39% for predicting no change", "least_change_taken_as_resolved": "26%"}, "mean bond length": {"bar": "missed, with an error in a change of 2.7% among films, against a bar of 2% and 22% for predicting no change", "least_change_taken_as_resolved": "4%"}, "mean coordination number": {"bar": "missed, with an error in a change of 13% (15% among films), against a bar of 10% and 69% for predicting no change", "least_change_taken_as_resolved": "17%"}}}, "atoms_in_the_cell": {"Al": 13, "Hf": 18, "N": 7, "O": 57, "Si": 6}, "density_g_per_cm3": 6.865, "youngs_modulus_gpa": 176.254, "mean_coordination": 5.622, "mean_bond_length_angstrom": 1.988, "formation_energy_ev_per_atom": -3.203, "static_dielectric_constant": 14.885, "refractive_index": 1.976, "tauc_gap_ev": 5.071, "bulk_modulus_gpa": 143.958, "shear_modulus_gpa": 68.002, "electronic_dielectric_constant": 3.799, "hse06_gap_between_levels_at_gamma_ev": 4.645, "failures": [], "structure_from_the_learned_potential": {"cubic_cell_side_angstrom": 10.499, "positions_angstrom": {"Al": [[9.542, 5.095, 5.041], [5.018, 2.719, 10.082], [2.124, 1.106, 6.837], [4.147, 5.902, 5.183], [9.387, 3.353, 9.865], [6.874, 6.888, 6.096], [3.874, 0.507, 8.706], [6.937, 5.646, 3.255], [0.557, 7.548, 6.473], [1.622, 6.312, 4.131], [5.685, 1.386, 6.867], [3.01, 8.337, 9.8], [8.259, 9.976, 6.4]], "Hf": [[3.633, 8.876, 6.452], [0.009, 6.12, 9.694], [9.043, 8.394, 4.04], [3.717, 0.798, 4.6], [0.171, 3.783, 2.116], [7.438, 2.893, 5.006], [7.358, 0.747, 9.365], [3.946, 8.325, 2.684], [5.039, 5.581, 0.412], [5.828, 7.823, 8.678], [6.371, 0.032, 3.372], [2.098, 3.277, 9.739], [2.839, 0.827, 1.378], [1.838, 4.029, 5.993], [9.918, 0.309, 1.972], [7.314, 4.237, 8.0], [0.245, 0.375, 9.26], [7.424, 8.321, 1.032]], "N": [[0.663, 5.765, 5.88], [2.253, 7.709, 7.479], [2.193, 10.065, 5.609], [3.452, 1.608, 10.133], [4.047, 0.599, 6.822], [4.016, 6.736, 9.367], [10.428, 0.15, 4.106]], "O": [[5.368, 7.841, 6.581], [10.325, 6.315, 1.171], [5.797, 9.104, 2.013], [2.058, 7.119, 2.427], [9.023, 4.927, 9.055], [2.87, 4.908, 4.409], [10.148, 7.358, 8.024], [0.757, 8.02, 4.492], [6.331, 4.452, 1.938], [0.074, 3.074, 5.056], [3.554, 5.345, 6.835], [5.899, 5.883, 4.766], [0.328, 1.123, 6.766], [2.356, 9.937, 3.108], [1.802, 2.629, 1.614], [6.583, 6.027, 7.639], [3.758, 4.06, 0.129], [0.213, 5.261, 3.48], [6.519, 6.878, 10.402], [4.759, 6.588, 2.127], [5.818, 1.351, 4.977], [9.669, 8.889, 6.037], [8.589, 1.319, 5.532], [5.985, 4.181, 9.586], [3.391, 9.206, 0.837], [7.645, 8.205, 7.489], [8.158, 9.809, 2.444], [2.504, 2.217, 5.226], [4.759, 9.477, 4.308], [1.774, 5.311, 8.812], [9.838, 2.132, 2.623], [8.454, 4.221, 6.263], [8.958, 0.548, 0.153], [8.435, 6.725, 5.137], [8.623, 3.528, 0.996], [1.343, 7.816, 10.403], [6.226, 3.088, 6.662], [7.18, 2.075, 2.988], [7.47, 9.436, 4.842], [4.419, 1.061, 2.665], [0.251, 2.277, 9.361], [6.691, 9.366, 9.839], [7.76, 7.115, 2.648], [9.155, 9.951, 8.333], [8.143, 4.432, 3.816], [7.018, 0.304, 7.345], [0.426, 4.232, 0.114], [8.934, 7.892, 10.035], [3.311, 7.402, 4.7], [2.036, 0.089, 8.467], [6.411, 2.053, 0.572], [10.349, 8.666, 2.175], [5.501, 1.538, 8.761], [4.234, 9.229, 8.713], [8.189, 2.509, 8.845], [2.28, 2.861, 7.713], [0.975, 0.138, 0.641]], "Si": [[10.229, 1.465, 5.289], [1.259, 9.637, 4.325], [8.933, 8.322, 8.472], [7.188, 3.04, 1.65], [0.813, 7.552, 1.477], [2.935, 6.264, 8.077]]}}, "structure_relaxed_by_dft": {"cubic_cell_side_angstrom": 10.468, "positions_angstrom": {"Al": [[9.538, 5.056, 5.024], [4.997, 2.708, 10.057], [2.107, 1.096, 6.82], [4.158, 5.89, 5.178], [9.367, 3.344, 9.81], [6.878, 6.862, 6.09], [3.864, 0.51, 8.675], [6.919, 5.626, 3.24], [0.564, 7.523, 6.45], [1.647, 6.294, 4.12], [5.663, 1.391, 6.838], [2.981, 8.323, 9.744], [8.242, 9.976, 6.37]], "Hf": [[3.647, 8.867, 6.445], [10.463, 6.11, 9.66], [9.014, 8.363, 4.034], [3.705, 0.808, 4.587], [0.123, 3.802, 2.094], [7.414, 2.891, 4.984], [7.323, 0.74, 9.33], [3.933, 8.307, 2.676], [5.027, 5.554, 0.44], [5.815, 7.786, 8.666], [6.343, 0.034, 3.353], [2.08, 3.286, 9.713], [2.824, 0.836, 1.371], [1.852, 4.016, 5.969], [9.88, 0.33, 1.971], [7.283, 4.217, 7.976], [0.234, 0.367, 9.24], [7.419, 8.301, 1.031]], "N": [[0.676, 5.741, 5.872], [2.253, 7.696, 7.477], [2.189, 10.027, 5.595], [3.441, 1.602, 10.097], [4.024, 0.615, 6.793], [4.004, 6.715, 9.353], [10.399, 0.152, 4.098]], "O": [[5.349, 7.792, 6.541], [10.275, 6.286, 1.182], [5.775, 9.071, 2.008], [2.054, 7.099, 2.417], [8.99, 4.915, 9.007], [2.895, 4.883, 4.397], [10.122, 7.332, 7.99], [0.747, 7.991, 4.48], [6.323, 4.428, 1.933], [0.047, 3.087, 5.07], [3.554, 5.324, 6.821], [5.906, 5.842, 4.764], [0.316, 1.112, 6.756], [2.351, 9.902, 3.093], [1.764, 2.624, 1.585], [6.561, 6.008, 7.634], [3.741, 4.049, 0.141], [0.242, 5.245, 3.474], [6.498, 6.852, 10.39], [4.763, 6.557, 2.163], [5.798, 1.358, 4.956], [9.643, 8.87, 6.03], [8.556, 1.309, 5.52], [5.976, 4.163, 9.58], [3.378, 9.181, 0.817], [7.612, 8.17, 7.461], [8.125, 9.798, 2.428], [2.447, 2.198, 5.19], [4.731, 9.448, 4.309], [1.768, 5.292, 8.789], [9.792, 2.143, 2.648], [8.42, 4.21, 6.24], [8.936, 0.54, 0.142], [8.43, 6.697, 5.137], [8.605, 3.506, 0.972], [1.321, 7.799, 10.372], [6.189, 3.089, 6.633], [7.159, 2.066, 2.978], [7.445, 9.406, 4.827], [4.419, 1.048, 2.649], [0.258, 2.268, 9.332], [6.671, 9.334, 9.82], [7.743, 7.098, 2.654], [9.114, 9.931, 8.299], [8.151, 4.422, 3.781], [6.977, 0.294, 7.313], [0.412, 4.235, 0.095], [8.914, 7.866, 9.995], [3.287, 7.37, 4.688], [2.032, 0.08, 8.452], [6.398, 2.022, 0.563], [10.299, 8.645, 2.178], [5.479, 1.541, 8.727], [4.237, 9.206, 8.666], [8.178, 2.488, 8.798], [2.279, 2.846, 7.688], [0.97, 0.134, 0.648]], "Si": [[10.199, 1.466, 5.272], [1.255, 9.606, 4.313], [8.908, 8.3, 8.427], [7.173, 3.018, 1.636], [0.798, 7.532, 1.476], [2.932, 6.244, 8.06]]}}, "run_times": ["melt and quench on the learned potential PET-MAD-S 1.6 (with VASP's single points, to correct its pressure), 6 runs (98 to 103 atoms): 5,700 to 7,317 s each on 4 vCPUs (AMD EPYC).", "r²SCAN+rVV10 relaxation in VASP, 6 runs (98 to 103 atoms): 254 to 579 s each on 16 vCPUs (AMD EPYC, Intel Xeon).", "r²SCAN response to a field in VASP, 4 runs (98 to 101 atoms): 636 to 1,251 s each on 16 vCPUs (AMD EPYC, Intel Xeon).", "r²SCAN+rVV10 force constants in VASP, 4 runs (98 to 101 atoms): 427 to 1,546 s each on 16 vCPUs (AMD EPYC, Intel Xeon).", "r²SCAN+rVV10 elastic constants in VASP, 6 runs (98 to 103 atoms): 684 to 2,695 s each on 16 vCPUs (AMD EPYC, Intel Xeon).", "HSE06 levels in VASP, 4 runs (98 to 101 atoms): 155 to 217 s each on 16 vCPUs (AMD EPYC).", "r²SCAN optical spectrum in VASP, 4 runs (98 to 101 atoms): 558 to 1,059 s each on 16 vCPUs (AMD EPYC, Intel Xeon)."]}